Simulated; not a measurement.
{"formula": "Cd3In2Te6", "space_group": "C2", "property": "electric field gradients and quadrupole couplings", "method": {"name": "r²SCAN+rVV10", "program": "dft", "known_error": "In our tests on 74 crystals, 83 quadrupole couplings of various elements lay typically 10% from the measured ones, and within 25% four times in five, though small ones can be far off."}, "notes": ["The gradients are for atoms at rest. Vzz is the tensor's principal value of largest size. A coupling is the size of eQVzz/h, for the isotope's tabulated quadrupole moment Q (Stone, IAEA, INDC(NDS)-0833, 2021). A site's number counts its element's sites in the structure's order.", "Spin–orbit coupling is left out, which can move the gradients at and beside In and Te. In our tests it moved some heavy elements' by next to nothing, and Bi's in Bi₂Se₃ by over half.", "The remaining notes are on the crystal's structure and ground state.", "Without spin–orbit coupling, a narrow gap in r²SCAN+rVV10 of a compound of Sb, Te, Hg or Tl can be too wide as well as too narrow.", "With spin–orbit coupling a gap in r²SCAN+rVV10 is usually too narrow, so it needn't be nearer the real one than the gap without."], "caution": "Some of these results are doubtful; see the notes after them.", "structure": {"cell": {"a": 14.279, "b": 6.322, "c": 9.001, "beta": 108.9}, "sites": [["Cd", "2a", 0, 0, 0], ["Cd", "4c", 0.1595, 0.4584, 0.818], ["In", "4c", 0.1652, 0.4519, 0.34], ["Te", "4c", 0.0028, 0.1846, 0.2816], ["Te", "4c", 0.1515, 0.7415, 0.571], ["Te", "4c", 0.1654, 0.71, 0.0828]], "relaxed_in": "r²SCAN+rVV10", "starting_structure": "a calculated one from the Alexandria database"}, "values": {"sites": {"Cd1": {"Vzz_1e21_V_per_m2": -8.35, "asymmetry": 0.59}, "Cd2": {"Vzz_1e21_V_per_m2": -3.04, "asymmetry": 0.95}, "In": {"Vzz_1e21_V_per_m2": 3.86, "asymmetry": 0.97, "isotope": "115In", "quadrupole_coupling_size_MHz": 72.1, "highest_NQR_line_MHz": 11.1}, "Te1": {"Vzz_1e21_V_per_m2": 22.3, "asymmetry": 0.88}, "Te2": {"Vzz_1e21_V_per_m2": -24.6, "asymmetry": 0.55}, "Te3": {"Vzz_1e21_V_per_m2": 15.0, "asymmetry": 0.33}}}, "ground_state": {"method": "r²SCAN+rVV10", "program": "dft", "energy_above_hull_meV_per_atom": 8, "magnetic_order": "none"}, "notes_on_the_results": {"notes": ["By Löwdin's projections, In's p orbital along the axis of Vzz holds 0.57 electrons, and the two across it 0.60 each on average. These counts move charge from anions to cations, so they compare only between sites with like neighbours, and to about 0.03 electron. In our tests an imbalance of under 0.2 electron followed the gradient poorly.", "Where the asymmetry is near 1, Vzz's sign and axis say little."]}, "run_times": {"this_property": ["r²SCAN+rVV10 single point with electric field gradients (11 atoms, 108 k-points): 12 s on 16 vCPUs (AMD EPYC).", "r²SCAN+rVV10 single point (11 atoms, 108 k-points): 16 s on 16 vCPUs (AMD EPYC).", "Together these used 7.5 vCPU-minutes."]}}